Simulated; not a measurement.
{"formula": "TlGaOS", "space_group": "Pca2_1", "property": "band gap", "method": {"name": "HSE06, without phonons or spin–orbit coupling, but for the values that name the coupling", "program": "dft", "known_error": "In our tests on 150 semiconductors to which it gave 1 to 4 eV, HSE06 missed the measured gap by 0.3 eV on average, and was up to about 1 eV too narrow in ionic ones."}, "notes": ["HSE06's band edges were sought on its k-mesh, at points where the ground state's bands lie at or near their edges, and where its own levels pointed to a narrower gap. So a place that symmetry doesn't fix is usually taken from those bands, and is only rough.", "The change that spin–orbit coupling makes to the gap is from HSE06 made self-consistent with it.", "In our tests on 16 gaps under 4 eV, HSE06 with the coupling was 0.2 eV narrower than measured on average, and it can be 1 eV narrower in an ionic crystal.", "Coordinates of k are in the reciprocal axes of the conventional cell."], "structure": {"cell": {"a": 5.615, "b": 11.299, "c": 5.228}, "sites": [["Tl", "4a", 0.006, 0.1211, 0], ["Ga", "4a", 0.0827, 0.4234, 0.4332], ["O", "4a", 0.1307, 0.4715, 0.0925], ["S", "4a", 0.0005, 0.2374, 0.4951]], "relaxed_in": "r²SCAN+rVV10", "starting_structure": "a calculated one from the Open Quantum Materials Database"}, "values": {"band_gap_eV": 1.98, "gap_type": "indirect", "valence_top_at": "near k = (0, 0.5, 0.33)", "conduction_bottom_at": "near k = (0.25, 0.5, 0)", "least_direct_gap_eV": 2.17, "least_direct_gap_at": "near k = (0.29, 0.46, 0)", "band_gap_with_spin_orbit_eV": 1.83, "least_direct_gap_with_spin_orbit_eV": 2.01}, "ground_state": {"method": "r²SCAN+rVV10", "program": "dft", "energy_above_hull_meV_per_atom": 39, "band_gap_eV": 1.67, "band_gap_with_spin_orbit_eV": 1.51, "magnetic_order": "none"}, "notes_on_the_results": {"notes": ["The remaining notes are on the crystal's structure and ground state.", "The crystal's relaxation began in space group P2_1 with 16 atoms in the primitive cell, and ended within 0.03 Å of the higher symmetry of space group Pca2_1."]}, "run_times": {"this_property": ["HSE06 single point with band energies, 2 runs (16 atoms): 38 s (12 k-points, bands at 4 k-points) and 55 s (24 k-points, bands at 9 k-points) on 16 vCPUs (Intel Xeon).", "HSE06+SOC single point with band energies (16 atoms, 12 k-points, bands at 4 k-points): 5.2 min on 16 vCPUs (Intel Xeon).", "Together these used 1.8 vCPU-hours."]}}